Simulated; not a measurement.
{"formula": "RhP", "space_group": "Pnma", "property": "orbital make-up of the electronic states", "method": {"name": "r²SCAN, with Löwdin's projections of the states", "program": "our DFT code", "known_error": "In our tests on 61 crystals, our DFT code and VASP agreed within 0.05 eV on a centre and 1 point on a share nine times in ten, but another choice of orbitals often changes a share by 10 to 60% of itself, and typically moves a centre by 0.1 eV, or by 0.3 for an early metal's d and 0.7 for a metal's p."}, "notes": ["Our DFT code projects the states on free atoms' orbitals, made orthogonal by Löwdin's method, and our own script averages over energy, so counts and shares are approximate.", "A shell's centre is the mean energy of the middle 80% of its filled states, over all its element's atoms, and its marks are the means around their 10% and 90% points. Its count includes its share of the bonds, so a formally empty shell has one too.", "Energies are from the Fermi level, and states are counted down to −12 eV, or −17 for P 3p. A shell may have gaps between its marks, so its centre is a mean and needn't be a level. Weight in a distant band can pull a mark far out, and the centre too.", "Densities of states are of both spins, and are converged to about 5%, except beside narrow peaks and in dips. Those at the Fermi level are averaged over about 0.1 eV, so beside a steep edge they take in its tail.", "The rest of the states lies in shells that aren't named, such as most elements' outer s, or in no orbital, as between the atoms. Most metals' empty p shells aren't projected on, so their neighbours' counts and shares take in part of that weight."], "values": {"filled_shells": {"Rh 4d": {"electrons_per_atom": 8.1, "centre_eV": -3.91, "lower_mark_eV": -6.6, "upper_mark_eV": -1.7}, "P 3p": {"electrons_per_atom": 3.4, "centre_eV": -5.47, "lower_mark_eV": -7.9, "upper_mark_eV": -2.0}}, "states_at_the_fermi_level_per_eV_per_atom": 0.41, "mean_states_per_eV_per_atom_in_ranges_from_the_fermi_level": {"−1.5 to 0 eV": 0.25, "−0.3 to 0 eV": 0.3, "0 to 0.3 eV": 0.5, "0 to 1.5 eV": 0.58}, "shares_at_the_fermi_level_percent": {"Rh 4d": 63, "P 3p": 26, "the rest": 11}, "states_at_the_fermi_level_per_eV_per_atom_of_its_element": {"Rh 4d": 0.51, "P 3p": 0.21}}, "structure": {"cell": {"a": 5.493, "b": 3.467, "c": 5.851}, "sites": [["Rh", "4c", 0.0074, 0.25, 0.1981], ["P", "4c", 0.306, 0.25, 0.9167]], "relaxed_in": "r²SCAN", "starting_structure": "a calculated one from the Open Quantum Materials Database"}, "ground_state": {"method": "r²SCAN", "program": "our DFT code", "energy_above_hull_meV_per_atom": 104, "magnetic_order": "none"}, "notes_on_the_results": {"notes": ["Within 1.5 eV of the Fermi level the density of states, per eV and atom and averaged over about 0.1 eV, is highest (0.77) at +1.25 eV. Within 1.5 eV of the Fermi level it is lowest (0.17) at −0.85 eV."]}, "run_times": {"this_property": ["Our DFT code, r²SCAN single point with density of states (8 atoms, 420 k-points, 2,508-point k-mesh for the density of states): 13 s on 16 vCPUs (AMD EPYC)."]}}